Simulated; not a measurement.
{"title": "Electromigration barriers: the Cu vacancy on Cu(100)", "crystal": {"formula": "Cu", "structure": "fcc", "space group": "Fm-3m (225)", "r²SCAN conventional cell's edges in Å, and its angles": [3.576, 3.576, 3.576, 90.0, 90.0, 90.0]}, "face": "An ideal cut, bare and relaxed, with no search for a reconstruction.", "method": "Plane-wave PAW DFT, in a periodic slab of 80 atoms, 7.1 Å thick, with its lowest layers held, about 15 Å of vacuum and a dipole correction, at the perfect crystal's lattice at 0 K, with no spin–orbit coupling or zero-point energy. The learned potential PET-MAD proposed the starting structures, and gives none of the values. Structures and vibrations are r²SCAN's, without spin, with 0.25 eV of Gaussian smearing and k-points about 0.22 Å⁻¹ apart. Energies are single points on an interpolated mesh that is twice as fine, extrapolated from 0.15 eV of smearing to none, each with a search for lower electronic and magnetic states at 0.31 Å⁻¹. PBEsol and RPBE take those structures, scaled to their own volumes of the crystal. The smooth cutoff's middle is 450 eV in r²SCAN and 360 eV in the others.", "lab_check": "This method missed its lab check. The main method differed from 11 measured barriers of a metal's own adatom, on faces of Al, Cu, Ir, Rh and W, by 22% on average (9 too high), and gave no value for 1 more. Our limit for passing is 20%. Vacancies, formation energies and compounds' faces are unchecked.", "our_tests": "In r²SCAN, on pure metals, larger slabs moved 47 defects' easiest barriers on average by 5% of their mean size (0.29 eV at most, and 8 by over 10%), their formation energies by 10% (0.22 eV, and 22), and 39 activation energies by 4% (0.28 eV, and 7). Denser k-points moved barriers and activation energies by under 1% on average, and δD's prefactor by up to twofold. Compounds' faces weren't tested so. A search can miss a lower form or route. ", "about": "As this defect travels it carries 1 Cu atom the other way. A migration barrier is the highest saddle of the lowest route found on which the defect advances without end, over the lowest form that has the same atoms, which needn't lie on that route. How much it carries depends on its number too, so the activation energy adds its formation energy, with atoms taken from or given to the bulk. δD is its number per area in equilibrium, with its vibrations' entropy, times its diffusion coefficient and an atom's volume, on a terrace with no steps or thermal expansion. Neither δD nor the activation energy is given where it forms for under 0.15 eV in this slab, since a face with so cheap a defect wouldn't stay as it was cut. Rates are from classical harmonic transition-state theory, with the forms in equilibrium with each other, and are poor for barriers under about 0.15 eV. All methods use r²SCAN's vibrations of all the free atoms, in which any mode under 0.7 THz counts as that, but for a saddle's unstable one. Diffusion is that of a walk on the listed hops. A hop with no prefactor of its own takes that of r²SCAN's limiting one, and a form with no vibrations of its own takes the entropy of r²SCAN's lowest. The walk's count of parallel paths can be threefold off. The temperatures stand for a working chip, an accelerated test and the hottest step in making its wiring, at zero pressure. The current's force isn't calculated here. Lengths are in Å, volumes in Å³, charges in e and moments in μB. Bader charges are rough, and are left out where the program found their basins unstable.", "search": {"about": "The potential tried hops of near atoms into an empty site, and of two in a chain where one alone fell back. The defect had to stay within about 5 Å across, with at most three further misplaced atoms or empty sites, and no deeper than 1.6 Å. It sought no saddle over 7 eV. r²SCAN screened the likely hops by single points, and refined the lowest routes by climbing-image elastic bands.", "on the potential": {"forms": 1, "elastic bands": 4}, "in r²SCAN": {"single points": 3, "relaxations": 1, "elastic bands": 1}}, "formation energy of its lowest form, eV": {"r²SCAN": 0.59, "PBEsol": 0.63, "RPBE": 0.47, "spread": "0.16 eV, or 28% of their mean size"}, "supercell": [[10.1135, 0.0, 0.0], [0.0, 10.1135, 0.0], [0.0, 0.0, 22.0]], "top layers of the clean face, in r²SCAN": {"Cu": {"mean Bader charge": -0.02}}, "forms, with energies over each method's lowest": [{"form": 1, "energy, eV": {"r²SCAN": 0.0, "PBEsol": 0.0, "RPBE": 0.0}, "in r²SCAN": {"parts": [{"part": "Cu vacancy", "site's depth under the top": 0.0, "neighbours": {"Cu": "4 at 2.45, 4 at 2.56"}, "neighbours in the perfect cell": {"Cu": "4 at 2.49, 4 at 2.53"}}], "structure": {"elements, in order": "Cu79", "positions": [[0.0, 0.0, 6.5], [1.2642, 1.2642, 8.2878], [0.0, 2.5284, 6.5], [1.2642, 3.7926, 8.2878], [0.0, 5.0567, 6.5], [1.2642, 6.3209, 8.2878], [0.0, 7.5851, 6.5], [1.2642, 8.8493, 8.2878], [2.5284, 0.0, 6.5], [3.7926, 1.2642, 8.2878], [2.5284, 2.5284, 6.5], [3.7926, 3.7926, 8.2878], [2.5284, 5.0567, 6.5], [3.7926, 6.3209, 8.2878], [2.5284, 7.5851, 6.5], [3.7926, 8.8493, 8.2878], [5.0567, 0.0, 6.5], [6.3209, 1.2642, 8.2878], [5.0567, 2.5284, 6.5], [6.3209, 3.7926, 8.2878], [5.0567, 5.0567, 6.5], [6.3209, 6.3209, 8.2878], [5.0567, 7.5851, 6.5], [6.3209, 8.8493, 8.2878], [7.5851, 0.0, 6.5], [8.8493, 1.2642, 8.2878], [7.5851, 2.5284, 6.5], [8.8493, 3.7926, 8.2878], [7.5851, 5.0567, 6.5], [8.8493, 6.3209, 8.2878], [7.5851, 7.5851, 6.5], [8.8493, 8.8493, 8.2878], [-0.0004, 0.0, 10.0944], [1.2451, 1.2451, 11.9057], [0.0, 2.5217, 10.0857], [1.2682, 3.787, 11.8784], [0.0011, 2.5573, 13.5935], [-0.0001, 5.057, 10.087], [1.2679, 6.3269, 11.879], [-0.0005, 5.0568, 13.612], [0.0, 7.5921, 10.0859], [1.2447, 8.8687, 11.9065], [-0.0009, 7.5561, 13.5941], [2.5214, -0.0001, 10.0855], [3.7867, 1.2687, 11.8784], [2.5562, 0.0, 13.593], [2.5267, 2.527, 10.0814], [3.7972, 3.7979, 11.875], [2.5313, 2.5311, 13.6015], [2.5254, 5.0571, 10.0849], [3.797, 6.3167, 11.8754], [2.5305, 5.0566, 13.6137], [2.5265, 7.5868, 10.0819], [3.7866, 8.8452, 11.879], [2.5309, 7.5821, 13.6021], [5.0566, 0.0001, 10.0867], [6.3268, 1.2683, 11.8789], [5.0563, 0.0007, 13.6115], [5.057, 2.5257, 10.0847], [6.3162, 3.7976, 11.8752], [5.0569, 2.5317, 13.6137], [5.0567, 5.0572, 10.0744], [6.3162, 6.3165, 11.8755], [5.0563, 5.0572, 13.6157], [5.0568, 7.5883, 10.0849], [6.3265, 8.8453, 11.8788], [5.0564, 7.5829, 13.614], [7.5918, 0.0, 10.0859], [8.868, 1.2455, 11.9062], [7.5562, -0.0002, 13.5937], [7.5867, 2.5267, 10.0817], [8.8454, 3.7867, 11.879], [7.5818, 2.5316, 13.6018], [7.5879, 5.0567, 10.0851], [8.8451, 6.3271, 11.8787], [7.5821, 5.0567, 13.6138], [7.5869, 7.5868, 10.0817], [8.868, 8.8686, 11.9065], [7.582, 7.5823, 13.6023]]}}}], "hops, with energies likewise": [{"hop": 1, "from form": 1, "to form": 1, "moves": ["Cu goes 2.59 Å, from Cu's site to Cu's site"], "saddle, eV": {"r²SCAN": 0.49, "PBEsol": 0.51, "RPBE": 0.41}, "r²SCAN Vineyard prefactor from form 1, THz": 30.0}], "directions": {"in any direction": {"the hops in one period of r²SCAN's route, each in some orientation and sense": [1], "limiting hop": {"r²SCAN": 1, "PBEsol": 1, "RPBE": 1}, "migration barrier, eV": {"r²SCAN": 0.49, "PBEsol": 0.51, "RPBE": 0.41, "spread": "0.10 eV, or 20% of their mean size"}, "activation energy, with its formation, eV": {"r²SCAN": 1.08, "PBEsol": 1.14, "RPBE": 0.88, "spread": "0.25 eV, or 24% of their mean size"}, "rates": {"r²SCAN unstable mode, i THz": 1.5, "r²SCAN Vineyard prefactor from form 1, in the fixed cell, THz": 30.0, "log10 of the passages over one such saddle each way, per second, over the number of defects in the lowest form": {"100 °C": {"r²SCAN": 6.8, "PBEsol": 6.6, "RPBE": 7.9, "spread": 1.3}, "300 °C": {"r²SCAN": 9.1, "PBEsol": 9.0, "RPBE": 9.8, "spread": 0.8}, "400 °C": {"r²SCAN": 9.8, "PBEsol": 9.7, "RPBE": 10.4, "spread": 0.7}}}, "log10 of the defect's own diffusion coefficient at 300 °C, in cm²/s": {"r²SCAN": -6.1, "PBEsol": -6.2, "RPBE": -5.4}, "log10 of δD, in cm³/s": {"100 °C": {"r²SCAN": -24.1, "PBEsol": -24.8, "RPBE": -21.4, "spread": 3.4}, "300 °C": {"r²SCAN": -19.0, "PBEsol": -19.5, "RPBE": -17.3, "spread": 2.2}, "400 °C": {"r²SCAN": -17.6, "PBEsol": -18.0, "RPBE": -16.1, "spread": 1.9}}, "limiting saddle, in r²SCAN": {"moving atoms": [{"element": "Cu", "off the straight line": 0.23, "neighbours": {"Cu": "2 at 2.37, 4 at 2.73"}, "Bader charge": 0.04}], "structure": {"elements, in order": "Cu79", "positions": [[0.0, 0.0, 6.5], [1.2642, 1.2642, 8.2878], [0.0, 2.5284, 6.5], [1.2642, 3.7926, 8.2878], [0.0, 5.0567, 6.5], [1.2642, 6.3209, 8.2878], [0.0, 7.5851, 6.5], [1.2642, 8.8493, 8.2878], [2.5284, 0.0, 6.5], [3.7926, 1.2642, 8.2878], [2.5284, 2.5284, 6.5], [3.7926, 3.7926, 8.2878], [2.5284, 5.0567, 6.5], [3.7926, 6.3209, 8.2878], [2.5284, 7.5851, 6.5], [3.7926, 8.8493, 8.2878], [5.0567, 0.0, 6.5], [6.3209, 1.2642, 8.2878], [5.0567, 2.5284, 6.5], [6.3209, 3.7926, 8.2878], [5.0567, 5.0567, 6.5], [6.3209, 6.3209, 8.2878], [5.0567, 7.5851, 6.5], [6.3209, 8.8493, 8.2878], [7.5851, 0.0, 6.5], [8.8493, 1.2642, 8.2878], [7.5851, 2.5284, 6.5], [8.8493, 3.7926, 8.2878], [7.5851, 5.0567, 6.5], [8.8493, 6.3209, 8.2878], [7.5851, 7.5851, 6.5], [8.8493, 8.8493, 8.2878], [0.0079, 0.0, 10.0672], [1.247, 1.2414, 11.8922], [0.0055, 2.5365, 10.0775], [1.2543, 3.7784, 11.903], [-0.0262, 2.4276, 13.6118], [-0.0023, 5.0567, 10.0998], [1.2543, 6.335, 11.9031], [0.0083, 5.0566, 13.6259], [0.0055, 7.5769, 10.0775], [1.2471, 8.872, 11.8922], [-0.0261, 7.6858, 13.6118], [2.5292, 0.0, 10.0889], [3.7925, 1.2669, 11.8912], [2.5263, -0.0001, 13.6019], [2.5287, 2.5278, 10.0894], [3.7926, 3.7993, 11.8793], [2.5233, 2.5309, 13.609], [2.5193, 5.0567, 10.091], [3.7926, 6.3142, 11.8793], [2.5338, 5.0567, 13.6176], [2.5287, 7.5856, 10.0895], [3.7926, 8.8466, 11.8913], [2.5234, 7.5825, 13.6089], [5.056, 0.0, 10.0888], [6.3381, 1.2414, 11.8921], [5.0589, 0.0001, 13.6018], [5.0564, 2.5278, 10.0894], [6.3309, 3.7784, 11.903], [5.0618, 2.5309, 13.6089], [5.0659, 5.0567, 10.091], [6.3309, 6.335, 11.9031], [5.0515, 5.0567, 13.6176], [5.0565, 7.5857, 10.0894], [6.3382, 8.872, 11.8922], [5.0618, 7.5826, 13.6089], [7.5772, 0.0, 10.0673], [8.8493, 1.2643, 11.814], [8.8497, 0.0001, 13.8222], [7.5796, 2.5365, 10.0775], [8.8493, 3.784, 11.9083], [7.6114, 2.4275, 13.6117], [7.5875, 5.0567, 10.0998], [8.8494, 6.3294, 11.9083], [7.577, 5.0567, 13.6259], [7.5797, 7.5769, 10.0775], [8.8494, 8.8491, 11.8142], [7.6115, 7.6858, 13.6117]]}}}}, "repeated in a wider and thicker slab of 175 sites, with no vibrations": {"formation energy, eV": {"r²SCAN": 0.54, "PBEsol": 0.58, "RPBE": 0.44}, "migration barrier, eV": {"in any direction": {"r²SCAN": 0.48, "PBEsol": 0.49, "RPBE": 0.4}}}, "for reference, copper's vacancy on (111), calculated alike": {"migration barrier, eV": {"r²SCAN": 0.74, "PBEsol": 0.75, "RPBE": 0.63}, "activation energy, with its formation, eV": {"r²SCAN": 1.61, "PBEsol": 1.68, "RPBE": 1.35}}, "run_times": ["r²SCAN relaxation of the crystal, and its stresses in each functional, in the DFT code (1 atoms): 13 s on 16 vCPUs (AMD EPYC).", "r²SCAN relaxation of the clean face in the DFT code, 2 runs (5 to 7 atoms): 5 to 6 s each on 16 vCPUs (AMD EPYC).", "r²SCAN relaxation (80 atoms): 23 s on 16 vCPUs (AMD EPYC).", "r²SCAN single point, with a search for lower electronic states, in the DFT code, 6 runs (79 to 175 atoms): 20 to 35 s each on one H200.", "PBEsol single point, with a search for lower electronic states, in the DFT code, 6 runs (79 to 175 atoms): 13 to 20 s each on one H200.", "RPBE single point, with a search for lower electronic states, in the DFT code, 6 runs (79 to 175 atoms): 13 to 19 s each on one H200.", "r²SCAN vibrations in the DFT code, 3 runs (79 to 80 atoms): 13 to 131 s each on one H200.", "search for forms and paths on a learned potential, 2 runs (79 to 174 atoms): 88 to 234 s each on 16 vCPUs (AMD EPYC).", "r²SCAN single points on proposed structures in the DFT code, 2 runs (79 to 174 atoms): 13 to 14 s each on one H200.", "r²SCAN relaxation, 3 runs (79 to 175 atoms): 10 to 13 s each on one H200.", "r²SCAN climbing-image elastic band in the DFT code, 2 runs (79 to 174 atoms): 26 to 47 s each on one H200."]}